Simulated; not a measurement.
{"formula": "YGaSn2", "space_group": "P4/mmm", "property": "orbital make-up of the electronic states", "method": {"name": "r²SCAN, with Löwdin's projections of the states", "program": "our DFT code", "known_error": "In our tests on 61 crystals, our DFT code and VASP agreed within 0.05 eV on a centre and 1 point on a share nine times in ten, but another choice of orbitals often changes a share by 10 to 60% of itself, and typically moves a centre by 0.1 eV, or by 0.3 for an early metal's d and 0.7 for a metal's p."}, "notes": ["Our DFT code projects the states on free atoms' orbitals, made orthogonal by Löwdin's method, and our own script averages over energy, so counts and shares are approximate.", "A shell's centre is the mean energy of the middle 80% of its filled states, over all its element's atoms, and its marks are the means around their 10% and 90% points. Its count includes its share of the bonds, so a formally empty shell has one too.", "Energies are from the Fermi level, and states are counted down to −17 eV. A shell may have gaps between its marks, so its centre is a mean and needn't be a level. Weight in a distant band can pull a mark far out, and the centre too.", "Densities of states are of both spins, and are converged to about 5%, except beside narrow peaks and in dips. Those at the Fermi level are averaged over about 0.1 eV, so beside a steep edge they take in its tail.", "The rest of the states lies in shells that aren't named, such as most elements' outer s, or in no orbital, as between the atoms. Most metals' empty p shells aren't projected on, so their neighbours' counts and shares take in part of that weight.", "The d shell of Y is wide enough to take in part of the neighbours' states, so its weight in the filled states and at the Fermi level can be too high.", "These states are calculated without spin–orbit coupling, which would split Sn 5p.", "The remaining notes are on the crystal's structure and ground state.", "r²SCAN puts grey tin, the reference for Sn, about 0.1 eV per atom too far below white tin, the metal (against the real difference in Mehl et al., arXiv:2010.07168). So a metal's formation energy can be about 0.1 eV too high for each Sn atom, as our fit to measured intermetallics also finds, with a wide scatter. That changes its energy above the hull only where elemental Sn is a competing phase."], "structure": {"cell": {"a": 4.491, "c": 4.709}, "sites": [["Y", "1a", 0, 0, 0], ["Ga", "1c", 0.5, 0.5, 0], ["Sn", "2e", 0, 0.5, 0.5]], "relaxed_in": "r²SCAN", "starting_structure": "a calculated one from the Alexandria database"}, "values": {"filled_shells": {"Y 4d": {"electrons_per_atom": 2.3, "centre_eV": -2.84, "lower_mark_eV": -7.2, "upper_mark_eV": -0.5}, "Ga 4s": {"electrons_per_atom": 1.4, "centre_eV": -5.5, "lower_mark_eV": -8.8, "upper_mark_eV": -1.1}, "Ga 4p": {"electrons_per_atom": 1.9, "centre_eV": -3.32, "lower_mark_eV": -8.6, "upper_mark_eV": -0.7}, "Sn 5s": {"electrons_per_atom": 1.4, "centre_eV": -7.23, "lower_mark_eV": -10.0, "upper_mark_eV": -2.3}, "Sn 5p": {"electrons_per_atom": 2.5, "centre_eV": -3.23, "lower_mark_eV": -7.7, "upper_mark_eV": -0.7}}, "states_at_the_fermi_level_per_eV_per_atom": 0.35, "mean_states_per_eV_per_atom_in_ranges_from_the_fermi_level": {"−1.5 to 0 eV": 0.45, "−0.3 to 0 eV": 0.38, "0 to 0.3 eV": 0.26, "0 to 1.5 eV": 0.46}, "shares_at_the_fermi_level_percent": {"Sn 5p": 42, "Y 4d": 26, "Ga 4p": 14, "Sn 5s": 9, "Ga 4s": 4, "the rest": 4}, "states_at_the_fermi_level_per_eV_per_atom_of_its_element": {"Y 4d": 0.37, "Ga 4s": 0.055, "Ga 4p": 0.2, "Sn 5s": 0.066, "Sn 5p": 0.29}}, "ground_state": {"method": "r²SCAN", "program": "our DFT code", "energy_above_hull_meV_per_atom": 80, "magnetic_order": "none"}, "notes_on_the_results": {"notes": ["Within 1.5 eV of the Fermi level the density of states, per eV and atom and averaged over about 0.1 eV, is highest (0.67) at +1.35 eV. Within 1.5 eV of the Fermi level it is lowest (0.25) at +0.20 eV."]}, "run_times": {"this_property": ["Our DFT code, r²SCAN single point with density of states (4 atoms, 8×8×8 k-mesh, 3,150-point k-mesh for the density of states): 25 s on 4 vCPUs (AMD EPYC)."]}}